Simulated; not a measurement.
{"formula": "C16H28N2O5", "space_group": "P1", "property": "band gap under pressure", "method": {"name": "r²SCAN+rVV10, from cells of slightly less and more volume with the shape and atoms relaxed, at 0 K", "program": "dft", "known_error": "In our tests of r²SCAN on nine mostly stiff crystals without moments, the gap's dE/d ln V was on average 1.0 eV from the measured one and its dE/dP 7 meV per GPa, though a soft crystal's error per GPa can be many times that."}, "notes": ["Its molecules, chains or layers are only weakly bound to one another, so the modulus, and any slope per GPa, is rough.", "The remaining notes are on the crystal's structure and ground state.", "In a crystal of molecules, the gap in r²SCAN+rVV10 was typically 35 to 45% narrower than by G₀W₀ in our tests."], "caution": "Some of these results are doubtful; see the notes after them.", "values": {"gap_slope_with_pressure_meV_per_GPa": -61.2, "gap_slope_with_log_volume_eV": 0.75, "least_direct_gap_slope_with_log_volume_eV": 0.91, "hydrostatic_bulk_modulus_GPa": 12.2}, "structure": {"cell": {"a": 5.783, "b": 7.503, "c": 9.835, "alpha": 99.48, "beta": 95.38, "gamma": 89.94}, "sites": [["C", "1a", 0, 0, 0], ["C", "1a", -0.0171, 0.4532, 0.0973], ["C", "1a", -0.0106, 0.4293, 0.2286], ["C", "1a", 0.0449, 0.6898, 0.8948], ["C", "1a", 0.0903, 0.1484, 0.651], ["C", "1a", 0.1284, 0.4956, 0.8935], ["C", "1a", 0.2893, 0.82, 0.11], ["C", "1a", 0.3414, 0.4687, 0.8121], ["C", "1a", 0.4009, 0.9566, 0.7376], ["C", "1a", 0.4387, 0.2767, 0.8046], ["C", "1a", 0.5568, 0.5304, 0.4935], ["C", "1a", 0.5596, 0.3225, 0.4741], ["C", "1a", 0.7718, 0.7745, 0.3998], ["C", "1a", 0.7072, 0.2626, 0.3514], ["C", "1a", 0.7729, 0.5828, 0.4303], ["C", "1a", 0.7724, 0.4376, 0.2998], ["H", "1a", -0.0162, 0.4123, 0.8371], ["H", "1a", 0.0653, 0.2829, 0.6248], ["H", "1a", 0.13, 0.098, 0.9836], ["H", "1a", 0.0973, 0.0543, 0.5542], ["H", "1a", 0.1517, 0.4002, 0.2853], ["H", "1a", 0.2196, 0.861, 0.2098], ["H", "1a", 0.2835, 0.4907, 0.7066], ["H", "1a", 0.2663, 0.8574, 0.6924], ["H", "1a", 0.4242, 0.9176, 0.0992], ["H", "1a", 0.3655, 0.6877, 0.1052], ["H", "1a", 0.456, 0.9366, 0.8429], ["H", "1a", 0.3835, 0.2655, 0.4543], ["H", "1a", 0.4012, 0.5773, 0.4387], ["H", "1a", 0.5523, 0.9364, 0.6783], ["H", "1a", 0.5596, 0.5959, 0.6014], ["H", "1a", 0.6374, 0.6042, 0.8208], ["H", "1a", 0.6212, 0.7964, 0.3291], ["H", "1a", 0.6385, 0.2768, 0.5674], ["H", "1a", 0.6285, 0.4707, 0.2276], ["H", "1a", 0.6142, 0.1681, 0.2679], ["H", "1a", 0.7661, 0.8717, 0.4951], ["H", "1a", 0.857, 0.9938, 0.9198], ["H", "1a", 0.8211, 0.4761, 0.0374], ["H", "1a", 0.929, 0.8009, 0.3523], ["H", "1a", 0.8651, 0.1958, 0.3853], ["H", "1a", 0.938, 0.0456, 0.1013], ["H", "1a", 0.951, 0.6143, 0.6125], ["H", "1a", 0.9414, 0.1116, 0.7022], ["O", "1a", 0.1763, 0.4423, 0.0253], ["O", "1a", 0.5079, 0.5987, 0.8766], ["O", "1a", 0.6345, 0.2544, 0.8595], ["O", "1a", 0.9121, 0.7141, 0.7915], ["O", "1a", 0.9768, 0.555, 0.5193], ["N", "1a", 0.1043, 0.8232, -0.0005], ["N", "1a", 0.3067, 0.1364, 0.7366]], "relaxed_in": "r²SCAN+rVV10", "starting_structure": "a measured one from the Crystallography Open Database"}, "ground_state": {"method": "r²SCAN+rVV10", "program": "dft", "energy_above_hull_meV_per_atom": 164, "band_gap_eV": 4.09, "magnetic_order": "none"}, "notes_on_the_results": {"notes": ["With 2% less and more volume (steps of 0.02 in ln V), and the shape and atoms relaxed, the pressure changes by +0.27 and −0.22 GPa, which is a bulk modulus of 12.2 GPa. Each 1% of volume changes a by 0.44%, b by 0.19% and c by 0.32%, and the angles too.", "The r²SCAN+rVV10 gap changes by −16 meV when squeezed and by +14 meV when stretched, so dE/d ln V is 0.75 eV and dE/dP is −61.2 meV per GPa.", "The least direct gap changes by −19 meV when squeezed and by +17 meV when stretched, so its dE/d ln V is 0.91 eV and its dE/dP is −74.4 meV per GPa.", "A slope of under 1 eV in the volume is within the method's error, so even its sign is unsure.", "The remaining notes are on the crystal's structure and ground state.", "The crystal's relaxation moved far from the starting structure.", "Its volume ends 8% smaller than in the measured structure from which it began. The calculation leaves out thermal and zero-point expansion."]}, "run_times": {"this_property": ["r²SCAN+rVV10 relaxation in a fixed cell, 11 runs (51 atoms, 105 k-points): from 62 s (1 step) to 4.4 min (11 steps) on 16 vCPUs (Intel Xeon), summing to 27 min.", "r²SCAN+rVV10 single point with band energies, 3 runs (51 atoms, 24 k-points, bands at 48 k-points): 16 to 31 s each on 16 vCPUs, summing to 71 s.", "Together these used 7.5 vCPU-hours."]}}